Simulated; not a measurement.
{"step": "Mo((CH3)3CN)2Cl2* → Mo((CH3)3CN)Cl2* + (CH3)3CN*", "covered_by": "Si*, 20 in the cell, or 11.4 a nm²", "face": "Mo(110)", "about": "Part of a network of reactions for the thermal atomic layer deposition of Mo on itself. The slab was cut from the crystal at rev-vdW-DF2's lattice (a = 3.149 Å), and is 6.7 Å thick, with its lowest 50% of atoms held. In rev-vdW-DF2's tests of this slab with Cl, CO and an adatom, a finer k-mesh than the energies' moved an energy of adsorption by up to 0.03 eV (1.5%), a wider cell (where the site was the same) by 0.02 eV (0.8%), and more held layers by 0.02 eV (0.9%), where the percentages are of those energies' mean size. ", "method": "Plane-wave PAW DFT in our DFT code. rev-vdW-DF2 made the structures and vibrations, from starts that learned potentials proposed, and r²SCAN+rVV10, optB88-vdW and RPBE are single points on those structures. optB88-vdW is close kin to rev-vdW-DF2, so their agreement shows little. RPBE has no dispersion, so it binds large fragments too weakly, to the slab and to each other. A star marks what is adsorbed. Energies are electronic, with no zero-point energy unless they say so. PET-MAD ran with D3 dispersion. The slab is Mo100, with its lowest 50 atoms held, in a cell of 1.75 nm² by 27.5 Å, with a dipole correction. Its k-mesh is 2×2 shifted for structures and 3×3 for energies, which are extrapolated from a Gaussian smearing of 0.2 eV. Each energy had a search for lower electronic states. rev-vdW-DF2's also tested for a magnet, and the other methods have spin only where it found one. In a bond or a structure the slab's atoms are marked (s) and the layer's (l), and z is from the slab's highest atom under the layer alone. Atoms count as bonded within 1.22 times the sum of their covalent radii plus 0.1 Å, and hollows of different stacking aren't told apart. Wavenumbers are with the slab held still, so by the reduced mass the stretch of a bond to one of its atoms is too low, by up to about half where that atom is much the lighter. The layer is held still too, so the stretch of a heavy atom's bond to one of its light atoms can be several times too low. The layer serves as the surface. Its atoms stay near their places in the lowest arrangement found in which all touch the slab, and none of the slab's moves by over about 1.8 Å. Each energy is taken against that layer alone. Whatever the equation names is added to the whole layer. Whether such a layer would form, or last at a process's temperature, isn't tested here. Each reactant and product is at its lowest found, in a cell of its own with the whole layer.", "the_layer_alone_in_rev-vdW-DF2": {"copies_by_their_bonds": {"Si to 3 Mo": 12, "Si to 4 Mo": 8}, "contacts_of_bonding_length_between_copies": {"Si–Si": 28}}, "search": "The learned potential PET-MAD began 18 scans and 40 guesses with the bonds half made, and refined the lowest. DFT tried 1 of its lowest paths, and a lower one may exist. Moves between sites are taken to be faster than the step.", "known_errors": ["Against 15 barriers of small molecules on Ru, Rh, Ir and NiAl, derived from measurements (three are those of functionals that match molecular beams, one of them RPBE), the mean absolute error was 0.41 eV (46% of the mean size) in rev-vdW-DF2, 0.50 (55%) in r²SCAN+rVV10, 0.35 (39%) in optB88-vdW and 0.16 (18%) in RPBE. On average rev-vdW-DF2 put the 7 from the gas 0.56 eV (77%) too low, the 5 splittings on the surface 0.29 eV (31%) too low and the 3 recombinations 0.28 eV (22%) too high. In rev-vdW-DF2, 29 differences between them of over 0.2 eV (0.87 on average) were 58% off, and 86% had the right sign. So rev-vdW-DF2 missed our pass mark (0.2 eV and 25%, with differences under 50% off and 85% right in sign). RPBE met it. Trends between faces are barely tested. No measured case had a halogen, a precursor or a large ligand, or was on Mo or a silicide.", "In all 26 whole reactions that were checked against tabulated enthalpies (of metal halides, carbonyls and RuO₄), all four methods put the way from the gaseous precursor to the film too far uphill, by a mean 1.6 to 1.9 eV a molecule (47% to 57% of the mean size). Their spread doesn't show this error, and how it's shared among the steps is unknown.", "That check is of clean faces. Among spectators only two values were checked, water's binding among O on Ru and CO's barrier to burning among O on Rh (with 0.44 of a layer, against the measured 0.5), and the mean absolute error was 0.18 eV (20% of the mean size) in rev-vdW-DF2, 0.33 (37%) in r²SCAN+rVV10, 0.18 (21%) in optB88-vdW and 0.27 (30%) in RPBE. These are too few for a pass.", "A lower arrangement may exist. A fragment that is no step's reactant has seldom had such a start.", "Of 161 random states and tops on covered faces, a search twice as long from another seed found one lower by over 0.1 eV for 29 (18%), by 1.12 eV at most, and only a higher one for 25. It found one for 1 of the 2 that had none.", "In 14 random cases with no spin in the narrower cells, VASP's r²SCAN+rVV10 gave the saddles' heights over their two ends within 0.008 eV of this program's on average (1.0% of their mean size), and 0.04 eV at worst."], "outcome": "The top is a saddle that was converged on DFT's forces, with a negative curvature along its mode. DFT relaxations from its two sides gave the structures before and after it. Those could stop at 0.05 eV/Å, so either may be a shelf and no true minimum.", "top_above_the_reactants_eV": {"covered": {"rev-vdW-DF2": 0.88, "r²SCAN+rVV10": 0.92, "optB88-vdW": 0.92, "RPBE": 0.96, "range": "0.08 eV, 9% of their mean size (0.04 eV without RPBE)"}, "clean": {"rev-vdW-DF2": 0.43, "r²SCAN+rVV10": 0.47, "optB88-vdW": 0.45, "RPBE": 0.76}}, "top_above_the_free_molecule_eV": {"covered": {"rev-vdW-DF2": -1.66, "r²SCAN+rVV10": -2.12, "optB88-vdW": -1.63, "RPBE": 1.27, "range": "3.39 eV, 203% of their mean size (0.49 eV without RPBE)", "signs": "differ, but only by RPBE's"}, "clean": {"rev-vdW-DF2": -5.1, "r²SCAN+rVV10": -5.66, "optB88-vdW": -5.09, "RPBE": -1.57}}, "rise_of_the_top_from_the_clean_face_eV": {"rev-vdW-DF2": 3.45, "r²SCAN+rVV10": 3.53, "optB88-vdW": 3.46, "RPBE": 2.83, "range": "0.70 eV, 21% of their mean size (0.08 eV without RPBE)", "signs": "agree"}, "rates": {"about": "By transition-state theory, at kT/h over the highest in free energy of the top and the two sides, with no tunnelling, diffusion or count of equivalent paths. Where two fragments meet, a constant is per site, and is to be multiplied by both coverages. The adsorbate's atoms vibrate harmonically on a rigid slab, with imaginary modes and those under 50 cm⁻¹ raised to that, which understates the entropy of what is loosely bound. They leave out the layer's own vibrations and the entropy of its arrangements. The products apart have no energy here, so no rise to them is counted.", "°C": [200, 300, 400], "forward": {"rev-vdW-DF2_zero_point_change_to_the_top_eV": -0.02, "rev-vdW-DF2_prefactor_over_the_top_at_300_°C_per_s": "4.8e+12", "log10_rate_constant_per_s": {"rev-vdW-DF2": [3.6, 5.2, 6.3], "r²SCAN+rVV10": [3.1, 4.8, 6.0], "optB88-vdW": [3.2, 4.8, 6.0], "RPBE": [2.7, 4.5, 5.7], "range": [0.9, 0.7, 0.6], "range_without_RPBE": [0.5, 0.4, 0.3]}}, "from_the_gas": {"about": "Of an ideal gas that is trapped at every collision, and then either leaves or takes this step, on 15 sites a nm².", "collisions_per_site_and_s_at_10_Pa": [4600.0, 4200.0, 3900.0], "log10_chance_per_collision": {"rev-vdW-DF2": [0.0, 0.0, 0.0], "r²SCAN+rVV10": [0.0, 0.0, 0.0], "optB88-vdW": [0.0, 0.0, 0.0], "RPBE": [-22.6, -20.1, -18.3], "range": [22.6, 20.1, 18.3], "range_without_RPBE": [0.0, 0.0, 0.0]}}}, "in_rev-vdW-DF2": {"apart": {"Mo((CH3)3CN)2Cl2*": "Mo to 4 Si; N to 1 Si (×2); Cl to 1 Si"}, "along_the_path": {"before": {"eV_against_the_top_on_the_structures_mesh": -0.19, "parting_Mo1–N15_Å": 2.27, "bonded": "Mo to 4 Si; N to 2 Si; N to 1 Si; Cl to 1 Si"}, "top": {"eV_against_the_top_on_the_structures_mesh": 0.0, "parting_Mo1–N15_Å": 2.9, "bonded": "Mo to 4 Si; N to 2 Si; N to 1 Si; Cl to 1 Si"}, "after": {"eV_against_the_top_on_the_structures_mesh": -0.54, "parting_Mo1–N15_Å": 3.78, "bonded": "Mo to 4 Si; N to 2 Si; N to 1 Si"}}, "at_the_top": {"bonds_to_the_slab_Å": {"Mo1–Si(l)": [2.49, 2.58, 2.67, 2.93], "N15–Si(l)": [1.78, 1.86], "N29–Si(l)": [1.75], "Cl31–Si(l)": [2.48]}, "own_bonds_Å": {"C2–C6": 1.53, "C6–C7": 1.53, "C6–C11": 1.53, "C6–N15": 1.52, "C16–C20": 1.53, "C20–C21": 1.54, "C20–C25": 1.53, "Mo1–N29": 1.99, "C20–N29": 1.51, "Mo1–Cl30": 2.34, "Mo1–Cl31": 2.48}, "bader_charge_e": -2.46, "bader_charges_e": {"Mo1": 1.08, "C2": -0.01, "C6": 0.32, "C7": 0.02, "C11": -0.01, "N15": -1.72, "C16": 0.01, "C20": 0.32, "C21": -0.01, "C25": 0.02, "N29": -1.48, "Cl30": -0.53, "Cl31": -0.54}, "work_function_eV": {"the_layer_alone": 5.12, "with_it": 4.57}, "wavenumbers_cm-1": "60i 62 64 79 86 93 109 117 131 134 146 153 179 180 191 204 211 229 249 254 258 270 288 298 314 321 340 358 377 394 399 447 461 494 507 594 644 770 772 867 879 894 899 901 909 924 934 998 1005 1010 1023 1136 1141 1193 1202 1202 1218 1335 1339 1340 1341 1368 1370 1411 1412 1416 1418 1422 1423 1436 1439 1444 1450 1454 1465 2922 2927 2935 2941 2952 2966 2987 2991 2998 3007 3012 3019 3019 3025 3029 3035 3060 3076", "structure_Å": "Mo1 0.00 0.00 3.65; C2 3.72 3.57 4.11; H3 3.81 4.36 4.87; H4 4.58 2.89 4.22; H5 3.77 4.04 3.12; C6 2.39 2.83 4.31; C7 2.49 2.08 5.64; H8 3.24 1.28 5.58; H9 1.52 1.66 5.93; H10 2.79 2.78 6.43; C11 1.23 3.84 4.36; H12 1.18 4.41 3.43; H13 0.27 3.34 4.53; H14 1.40 4.55 5.18; N15 2.17 1.87 3.16; C16 1.66 -3.43 4.93; H17 1.96 -3.85 5.90; H18 0.58 -3.59 4.80; H19 2.22 -3.97 4.15; C20 2.00 -1.93 4.93; C21 1.30 -1.30 6.15; H22 0.22 -1.49 6.15; H23 1.48 -0.22 6.21; H24 1.72 -1.76 7.06; C25 3.51 -1.76 5.09; H26 3.81 -2.16 6.07; H27 3.81 -0.70 5.04; H28 4.06 -2.31 4.32; N29 1.53 -1.27 3.65; Cl30 -0.99 1.33 5.29; Cl31 -1.70 -1.63 4.42; Si(l) -1.39 -1.23 1.99; Si(l) 1.91 -1.45 1.96; Si(l) -1.58 1.31 1.95; Si(l) 0.82 1.79 1.99; Si(l) 3.62 1.40 2.08"}}, "notes": ["In RPBE the reactant lies above the free molecule at this structure, so barriers and rates from that state mean little there."], "doubts": ["Some of these results are doubtful; see the notes after them."], "notes_on_the_results": {"doubts": ["Mo((CH3)3CN)2Cl2* moves an atom of the slab or the layer by 0.9 Å, so it doesn't simply lie on the face as that was cut.", "In rev-vdW-DF2 1 of 4 starts of Mo((CH3)3CN)2Cl2* didn't stay as they were. The lowest of those became Mo((CH3)3CN)2Cl* + Cl*, 0.18 eV above the given state, which may be short-lived.", "In rev-vdW-DF2 1 of 5 starts of Mo((CH3)3CN)2Cl2* on the clean face didn't stay as they were. The lowest of those became Mo((CH3)3CN)2Cl* + Cl*, 0.01 eV below the given state, which may be short-lived.", "On PET-MAD 58 of 112 starts of Mo((CH3)3CN)2Cl2* on the clean face broke up, so it may split as it lands. Its state is only the lowest that stayed whole.", "The top moves an atom of the slab or the layer by 0.92 Å, so it doesn't simply lie on the face as that was cut."]}, "run_times": ["a search for a fragment's layers with the learned potential PET-MAD (137 atoms): 3,176 s on 16 vCPUs (AMD EPYC).", "anneals by molecular dynamics, and relaxations with a learned potential, and not DFT (120 atoms): 84 s on one shared H100.", "relaxations with a learned potential, and not DFT (120 atoms): 1 s on one shared H100.", "rev-vdW-DF2 relaxation of a slab in our DFT code, 5 runs (120 atoms): 127 to 193 s each on 16 vCPUs (AMD EPYC, Intel Xeon).", "rev-vdW-DF2 single point on a slab in our DFT code, with a search for lower electronic states, 2 runs (120 atoms): 117 to 469 s each on 16 vCPUs (AMD EPYC).", "a search for a fragment's poses with the learned potential PET-MAD (151 atoms): 2,108 s on 16 vCPUs (AMD EPYC).", "a search for a step's saddles with the learned potential PET-MAD (151 atoms): 3,200 s on 16 vCPUs (Intel Xeon).", "rev-vdW-DF2 search for a saddle and its ends in our DFT code, with the learned potential PET-MAD choosing the steps (151 atoms): 5,010 s on 16 vCPUs (Intel Xeon).", "a run of our DFT code that needed more memory, 2 runs (120 to 151 atoms): 209 to 392 s each on 16 vCPUs (AMD EPYC, Intel Xeon).", "rev-vdW-DF2 single point on a slab in our DFT code, with a search for lower electronic states, 2 runs (120 to 151 atoms): 299 to 346 s each on 32 vCPUs (AMD EPYC).", "r²SCAN+rVV10 single point on a slab in our DFT code, with a search for lower electronic states, 2 runs (120 to 151 atoms): 321 to 438 s each on 16 vCPUs (AMD EPYC).", "optB88-vdW single point on a slab in our DFT code, with a search for lower electronic states, 2 runs (120 to 151 atoms): 171 to 414 s each on 16 vCPUs (AMD EPYC, Intel Xeon).", "RPBE single point on a slab in our DFT code, with a search for lower electronic states, 2 runs (120 to 151 atoms): 94 to 98 s each on 16 vCPUs (AMD EPYC).", "rev-vdW-DF2 force constants of an adsorbate by finite differences in our DFT code, 6 runs (151 atoms): 1,385 to 2,144 s each on 16 vCPUs (AMD EPYC, Intel Xeon)."]}